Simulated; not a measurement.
{"formula": "In2W3O12", "space_group": "Pbcn", "property": "Raman spectrum", "method": {"name": "harmonic modes at Γ, from force constants, Born charges and Raman tensors by perturbation theory in r²SCAN, with Placzek's formula for a powder's areas at 532 nm and 300 K, off resonance", "program": "The DFT code, with our own scripts for the modes, their symmetries and their areas", "known_error": "In our tests on 40 insulators, half of 110 measured Raman lines were met within 1.4%, and nine in ten within 7%; the line of largest area was the one that is measured strongest in 8 of 10 crystals (whose spectra we took from memory), and no efficiency was set against a measured one."}, "notes": ["Strongest means of largest area. Widths aren't calculated, and a narrow line may stand taller.", "Only a few kinds of bond are examined in naming a mode's motion, so it may also stretch others.", "The values leave out spin–orbit coupling.", "The remaining notes are on the crystal's structure and ground state.", "In a wide-gap oxide of Ti, V, Nb, Ta, Mo or W, the gap in r²SCAN is typically 0 to 15% below the measured edge of absorption, by our tests."], "caution": "Some of these results are doubtful; see the notes after them.", "structure": {"cell": {"a": 13.412, "b": 9.7, "c": 9.796}, "sites": [["In", "8d", 0.1191, 0.2508, 0.0362], ["W", "4c", 0, 0.5243, 0.25], ["W", "8d", 0.1453, 0.1012, 0.3791], ["O", "8d", 0.0282, 0.175, 0.4184], ["O", "8d", 0.0574, 0.3718, 0.876], ["O", "8d", 0.0924, 0.4181, 0.1742], ["O", "8d", 0.1402, 0.0798, 0.9039], ["O", "8d", 0.1736, 0.1334, 0.2049], ["O", "8d", 0.2372, 0.1749, 0.4866]], "relaxed_in": "r²SCAN", "starting_structure": "a calculated one from the Materials Project"}, "values": {"lines_allowed_by_symmetry": 102, "strongest_line_cm-1": 1032, "strongest_line_percent_of_area": 21, "strongest_line_efficiency_1e-9_per_cm_per_sr": 67, "total_efficiency_1e-9_per_cm_per_sr": 320, "lines": [{"frequency_cm-1": 9, "symmetry": "B1g", "area_percent_of_strongest": null, "kinetic_energy_and_motion": "O 85%; turns WO₄ groups"}, {"frequency_cm-1": 35, "symmetry": "B3g", "area_percent_of_strongest": null, "kinetic_energy_and_motion": "W 45%, O 39%, In 16%; shifts WO₄ groups"}, {"frequency_cm-1": 42, "symmetry": "Ag", "area_percent_of_strongest": null, "kinetic_energy_and_motion": "W 52%, O 39%; shifts WO₄ groups"}, {"frequency_cm-1": 47, "symmetry": "B1g", "area_percent_of_strongest": null, "kinetic_energy_and_motion": "W 49%, O 37%; shifts WO₄ groups"}, {"frequency_cm-1": 49, "symmetry": "B3g", "area_percent_of_strongest": null, "kinetic_energy_and_motion": "O 52%, W 36%"}, {"frequency_cm-1": 53, "symmetry": "B2g", "area_percent_of_strongest": "<1", "kinetic_energy_and_motion": "W 58%, O 34%; shifts WO₄ groups"}, {"frequency_cm-1": 61, "symmetry": "B3g", "area_percent_of_strongest": "<1", "kinetic_energy_and_motion": "O 48%, In 28%, W 24%"}, {"frequency_cm-1": 63, "symmetry": "B1g", "area_percent_of_strongest": "<1", "kinetic_energy_and_motion": "O 61%, W 29%"}, {"frequency_cm-1": 64, "symmetry": "B3g", "area_percent_of_strongest": "<1", "kinetic_energy_and_motion": "O 52%, W 46%; shifts WO₄ groups"}, {"frequency_cm-1": 66, "symmetry": "B2g", "area_percent_of_strongest": 1, "kinetic_energy_and_motion": "O 69%, In 17%; turns WO₄ groups"}, {"frequency_cm-1": 68, "symmetry": "Ag", "area_percent_of_strongest": 17, "kinetic_energy_and_motion": "W 52%, O 30%, In 18%; shifts WO₄ groups"}, {"frequency_cm-1": 71, "symmetry": "B1g", "area_percent_of_strongest": 2, "kinetic_energy_and_motion": "O 47%, W 46%; shifts WO₄ groups"}, {"frequency_cm-1": 72, "symmetry": "B3g", "area_percent_of_strongest": "<1", "kinetic_energy_and_motion": "W 56%, O 37%; shifts WO₄ groups"}, {"frequency_cm-1": 76, "symmetry": "Ag", "area_percent_of_strongest": 1, "kinetic_energy_and_motion": "W 40%, O 32%, In 28%"}, {"frequency_cm-1": 80, "symmetry": "B2g", "area_percent_of_strongest": "<1", "kinetic_energy_and_motion": "O 57%, In 26%, W 18%"}, {"frequency_cm-1": 83, "symmetry": "B1g", "area_percent_of_strongest": "<1", "kinetic_energy_and_motion": "W 54%, In 29%, O 17%; shifts WO₄ groups"}, {"frequency_cm-1": 85, "symmetry": "Ag", "area_percent_of_strongest": 9, "kinetic_energy_and_motion": "O 47%, In 31%, W 22%"}, {"frequency_cm-1": 86, "symmetry": "B3g", "area_percent_of_strongest": "<1", "kinetic_energy_and_motion": "W 50%, O 33%, In 17%; shifts WO₄ groups"}, {"frequency_cm-1": 87, "symmetry": "B2g", "area_percent_of_strongest": "<1", "kinetic_energy_and_motion": "W 50%, O 49%; shifts WO₄ groups"}, {"frequency_cm-1": 92, "symmetry": "B2g", "area_percent_of_strongest": "<1", "kinetic_energy_and_motion": "W 60%, O 37%; shifts WO₄ groups"}, {"frequency_cm-1": 93, "symmetry": "Ag", "area_percent_of_strongest": 3, "kinetic_energy_and_motion": "W 63%, O 34%; shifts WO₄ groups"}, {"frequency_cm-1": 97, "symmetry": "B1g", "area_percent_of_strongest": "<1", "kinetic_energy_and_motion": "O 57%, W 25%, In 18%"}, {"frequency_cm-1": 114, "symmetry": "B1g", "area_percent_of_strongest": "<1", "kinetic_energy_and_motion": "O 53%, W 40%"}, {"frequency_cm-1": 118, "symmetry": "Ag", "area_percent_of_strongest": 28, "kinetic_energy_and_motion": "O 71%, W 15%; turns WO₄ groups"}, {"frequency_cm-1": 122, "symmetry": "B1g", "area_percent_of_strongest": "<1", "kinetic_energy_and_motion": "W 67%, O 29%; shifts WO₄ groups"}, {"frequency_cm-1": 127, "symmetry": "B2g", "area_percent_of_strongest": "<1", "kinetic_energy_and_motion": "O 68%, W 25%; turns WO₄ groups"}, {"frequency_cm-1": 130, "symmetry": "B3g", "area_percent_of_strongest": "<1", "kinetic_energy_and_motion": "O 65%, In 18%, W 17%; turns WO₄ groups"}, {"frequency_cm-1": 133, "symmetry": "B3g", "area_percent_of_strongest": "<1", "kinetic_energy_and_motion": "O 64%, W 36%; turns WO₄ groups"}, {"frequency_cm-1": 148, "symmetry": "B2g", "area_percent_of_strongest": "<1", "kinetic_energy_and_motion": "W 47%, O 38%; shifts WO₄ groups"}, {"frequency_cm-1": 151, "symmetry": "B3g", "area_percent_of_strongest": "<1", "kinetic_energy_and_motion": "O 62%, In 21%, W 17%; turns WO₄ groups"}, {"frequency_cm-1": 154, "symmetry": "Ag", "area_percent_of_strongest": 10, "kinetic_energy_and_motion": "O 83%; turns WO₄ groups"}, {"frequency_cm-1": 165, "symmetry": "B1g", "area_percent_of_strongest": "<1", "kinetic_energy_and_motion": "In 49%, O 35%, W 16%"}, {"frequency_cm-1": 172, "symmetry": "B2g", "area_percent_of_strongest": "<1", "kinetic_energy_and_motion": "In 63%, O 26%"}, {"frequency_cm-1": 173, "symmetry": "Ag", "area_percent_of_strongest": 4, "kinetic_energy_and_motion": "O 69%, In 19%; turns WO₄ groups"}, {"frequency_cm-1": 185, "symmetry": "B3g", "area_percent_of_strongest": 2, "kinetic_energy_and_motion": "In 60%, O 36%"}, {"frequency_cm-1": 187, "symmetry": "B2g", "area_percent_of_strongest": "<1", "kinetic_energy_and_motion": "O 62%, In 24%; turns WO₄ groups"}, {"frequency_cm-1": 188, "symmetry": "B1g", "area_percent_of_strongest": "<1", "kinetic_energy_and_motion": "O 54%, In 37%"}, {"frequency_cm-1": 193, "symmetry": "B1g", "area_percent_of_strongest": "<1", "kinetic_energy_and_motion": "O 64%, W 21%, In 15%"}, {"frequency_cm-1": 193, "symmetry": "Ag", "area_percent_of_strongest": 1, "kinetic_energy_and_motion": "In 64%, O 27%"}, {"frequency_cm-1": 200, "symmetry": "B3g", "area_percent_of_strongest": "<1", "kinetic_energy_and_motion": "O 69%, W 22%; turns WO₄ groups"}, {"frequency_cm-1": 203, "symmetry": "B2g", "area_percent_of_strongest": "<1", "kinetic_energy_and_motion": "In 64%, O 31%"}, {"frequency_cm-1": 211, "symmetry": "B1g", "area_percent_of_strongest": "<1", "kinetic_energy_and_motion": "O 55%, In 43%"}, {"frequency_cm-1": 220, "symmetry": "Ag", "area_percent_of_strongest": "<1", "kinetic_energy_and_motion": "In 49%, O 37%"}, {"frequency_cm-1": 221, "symmetry": "B3g", "area_percent_of_strongest": "<1", "kinetic_energy_and_motion": "In 48%, O 40%"}, {"frequency_cm-1": 239, "symmetry": "B3g", "area_percent_of_strongest": "<1", "kinetic_energy_and_motion": "O 40%, In 36%, W 25%"}, {"frequency_cm-1": 242, "symmetry": "Ag", "area_percent_of_strongest": 3, "kinetic_energy_and_motion": "O 44%, In 38%, W 18%"}, {"frequency_cm-1": 243, "symmetry": "B2g", "area_percent_of_strongest": "<1", "kinetic_energy_and_motion": "O 48%, In 37%, W 15%"}, {"frequency_cm-1": 243, "symmetry": "B1g", "area_percent_of_strongest": "<1", "kinetic_energy_and_motion": "O 45%, In 38%, W 17%"}, {"frequency_cm-1": 279, "symmetry": "Ag", "area_percent_of_strongest": "<1", "kinetic_energy_and_motion": "O 86%; bends WO₄ groups"}, {"frequency_cm-1": 281, "symmetry": "B1g", "area_percent_of_strongest": 2, "kinetic_energy_and_motion": "O 84%; bends WO₄ groups"}, {"frequency_cm-1": 288, "symmetry": "B3g", "area_percent_of_strongest": 2, "kinetic_energy_and_motion": "O 88%; bends WO₄ groups"}, {"frequency_cm-1": 289, "symmetry": "B2g", "area_percent_of_strongest": 1, "kinetic_energy_and_motion": "O 82%; bends WO₄ groups"}, {"frequency_cm-1": 294, "symmetry": "Ag", "area_percent_of_strongest": "<1", "kinetic_energy_and_motion": "O 90%; bends WO₄ groups"}, {"frequency_cm-1": 296, "symmetry": "B3g", "area_percent_of_strongest": "<1", "kinetic_energy_and_motion": "O 85%; bends WO₄ groups"}, {"frequency_cm-1": 307, "symmetry": "B3g", "area_percent_of_strongest": "<1", "kinetic_energy_and_motion": "O 84%; bends WO₄ groups"}, {"frequency_cm-1": 308, "symmetry": "B1g", "area_percent_of_strongest": 1, "kinetic_energy_and_motion": "O 90%; bends WO₄ groups"}, {"frequency_cm-1": 312, "symmetry": "B1g", "area_percent_of_strongest": 17, "kinetic_energy_and_motion": "O 88%; bends WO₄ groups"}, {"frequency_cm-1": 313, "symmetry": "B2g", "area_percent_of_strongest": 6, "kinetic_energy_and_motion": "O 96%; bends WO₄ groups"}, {"frequency_cm-1": 318, "symmetry": "Ag", "area_percent_of_strongest": 8, "kinetic_energy_and_motion": "O 86%; bends WO₄ groups"}, {"frequency_cm-1": 319, "symmetry": "B2g", "area_percent_of_strongest": "<1", "kinetic_energy_and_motion": "O 92%; bends WO₄ groups"}, {"frequency_cm-1": 320, "symmetry": "Ag", "area_percent_of_strongest": 15, "kinetic_energy_and_motion": "O 97%; bends WO₄ groups"}, {"frequency_cm-1": 322, "symmetry": "B3g", "area_percent_of_strongest": 2, "kinetic_energy_and_motion": "O 86%; bends WO₄ groups"}, {"frequency_cm-1": 324, "symmetry": "B2g", "area_percent_of_strongest": "<1", "kinetic_energy_and_motion": "O 91%; bends WO₄ groups"}, {"frequency_cm-1": 328, "symmetry": "Ag", "area_percent_of_strongest": 23, "kinetic_energy_and_motion": "O 95%; bends WO₄ groups"}, {"frequency_cm-1": 330, "symmetry": "B1g", "area_percent_of_strongest": "<1", "kinetic_energy_and_motion": "O 84%; bends WO₄ groups"}, {"frequency_cm-1": 337, "symmetry": "B2g", "area_percent_of_strongest": 4, "kinetic_energy_and_motion": "O 97%; bends WO₄ groups"}, {"frequency_cm-1": 340, "symmetry": "B1g", "area_percent_of_strongest": 5, "kinetic_energy_and_motion": "O 94%; bends WO₄ groups"}, {"frequency_cm-1": 342, "symmetry": "Ag", "area_percent_of_strongest": 12, "kinetic_energy_and_motion": "O 89%; bends WO₄ groups"}, {"frequency_cm-1": 342, "symmetry": "B2g", "area_percent_of_strongest": 2, "kinetic_energy_and_motion": "O 85%; bends WO₄ groups"}, {"frequency_cm-1": 343, "symmetry": "B3g", "area_percent_of_strongest": 21, "kinetic_energy_and_motion": "O 97%; bends WO₄ groups"}, {"frequency_cm-1": 353, "symmetry": "B3g", "area_percent_of_strongest": 2, "kinetic_energy_and_motion": "O 90%; bends WO₄ groups"}, {"frequency_cm-1": 356, "symmetry": "B1g", "area_percent_of_strongest": 5, "kinetic_energy_and_motion": "O 87%; bends WO₄ groups"}, {"frequency_cm-1": 360, "symmetry": "Ag", "area_percent_of_strongest": 15, "kinetic_energy_and_motion": "O 93%; bends WO₄ groups"}, {"frequency_cm-1": 364, "symmetry": "B2g", "area_percent_of_strongest": 4, "kinetic_energy_and_motion": "O 94%; bends WO₄ groups"}, {"frequency_cm-1": 378, "symmetry": "Ag", "area_percent_of_strongest": 21, "kinetic_energy_and_motion": "O 93%; bends WO₄ groups"}, {"frequency_cm-1": 380, "symmetry": "B1g", "area_percent_of_strongest": 1, "kinetic_energy_and_motion": "O 86%; bends WO₄ groups"}, {"frequency_cm-1": 386, "symmetry": "B2g", "area_percent_of_strongest": 12, "kinetic_energy_and_motion": "O 84%; bends WO₄ groups"}, {"frequency_cm-1": 391, "symmetry": "B3g", "area_percent_of_strongest": 3, "kinetic_energy_and_motion": "O 84%; bends WO₄ groups"}, {"frequency_cm-1": 824, "symmetry": "B3g", "area_percent_of_strongest": 21, "kinetic_energy_and_motion": "O 89%; stretches W–O antisymmetrically"}, {"frequency_cm-1": 825, "symmetry": "Ag", "area_percent_of_strongest": 14, "kinetic_energy_and_motion": "O 89%; stretches W–O antisymmetrically"}, {"frequency_cm-1": 827, "symmetry": "B2g", "area_percent_of_strongest": 4, "kinetic_energy_and_motion": "O 89%; stretches W–O antisymmetrically"}, {"frequency_cm-1": 836, "symmetry": "B1g", "area_percent_of_strongest": 14, "kinetic_energy_and_motion": "O 89%; stretches W–O antisymmetrically"}, {"frequency_cm-1": 839, "symmetry": "Ag", "area_percent_of_strongest": 20, "kinetic_energy_and_motion": "O 89%; stretches W–O antisymmetrically"}, {"frequency_cm-1": 843, "symmetry": "B1g", "area_percent_of_strongest": 1, "kinetic_energy_and_motion": "O 89%; stretches W–O antisymmetrically"}, {"frequency_cm-1": 863, "symmetry": "B2g", "area_percent_of_strongest": "<1", "kinetic_energy_and_motion": "O 90%; stretches W–O antisymmetrically"}, {"frequency_cm-1": 864, "symmetry": "B3g", "area_percent_of_strongest": "<1", "kinetic_energy_and_motion": "O 90%; stretches W–O antisymmetrically"}, {"frequency_cm-1": 871, "symmetry": "B1g", "area_percent_of_strongest": "<1", "kinetic_energy_and_motion": "O 90%; stretches W–O antisymmetrically"}, {"frequency_cm-1": 876, "symmetry": "Ag", "area_percent_of_strongest": 4, "kinetic_energy_and_motion": "O 90%; stretches W–O antisymmetrically"}, {"frequency_cm-1": 878, "symmetry": "B2g", "area_percent_of_strongest": 2, "kinetic_energy_and_motion": "O 90%; stretches W–O antisymmetrically"}, {"frequency_cm-1": 884, "symmetry": "B3g", "area_percent_of_strongest": 3, "kinetic_energy_and_motion": "O 90%; stretches W–O antisymmetrically"}, {"frequency_cm-1": 884, "symmetry": "B1g", "area_percent_of_strongest": 2, "kinetic_energy_and_motion": "O 90%; stretches W–O antisymmetrically"}, {"frequency_cm-1": 890, "symmetry": "B3g", "area_percent_of_strongest": "<1", "kinetic_energy_and_motion": "O 90%; stretches W–O antisymmetrically"}, {"frequency_cm-1": 893, "symmetry": "Ag", "area_percent_of_strongest": 2, "kinetic_energy_and_motion": "O 90%; stretches W–O antisymmetrically"}, {"frequency_cm-1": 966, "symmetry": "B2g", "area_percent_of_strongest": 6, "kinetic_energy_and_motion": "O 92%; stretches W–O antisymmetrically"}, {"frequency_cm-1": 973, "symmetry": "B3g", "area_percent_of_strongest": 5, "kinetic_energy_and_motion": "O 93%; stretches W–O"}, {"frequency_cm-1": 1000, "symmetry": "B1g", "area_percent_of_strongest": "<1", "kinetic_energy_and_motion": "O 93%; stretches W–O antisymmetrically"}, {"frequency_cm-1": 1016, "symmetry": "Ag", "area_percent_of_strongest": 6, "kinetic_energy_and_motion": "O 100%; stretches W–O symmetrically"}, {"frequency_cm-1": 1016, "symmetry": "B1g", "area_percent_of_strongest": "<1", "kinetic_energy_and_motion": "O 99%; stretches W–O symmetrically"}, {"frequency_cm-1": 1018, "symmetry": "B2g", "area_percent_of_strongest": "<1", "kinetic_energy_and_motion": "O 99%; stretches W–O symmetrically"}, {"frequency_cm-1": 1024, "symmetry": "B3g", "area_percent_of_strongest": "<1", "kinetic_energy_and_motion": "O 98%; stretches W–O"}, {"frequency_cm-1": 1028, "symmetry": "B2g", "area_percent_of_strongest": "<1", "kinetic_energy_and_motion": "O 99%; stretches W–O symmetrically"}, {"frequency_cm-1": 1032, "symmetry": "Ag", "area_percent_of_strongest": 100, "kinetic_energy_and_motion": "O 100%; stretches W–O symmetrically"}], "optical_modes_by_where_symmetry_allows_them": {"Raman": "25Ag + 26B1g + 25B2g + 26B3g", "infrared": "25B1u + 24B2u + 25B3u", "neither Raman nor infrared": "25Au"}, "mean_electronic_permittivity": 2.8}, "ground_state": {"method": "r²SCAN", "program": "dft", "energy_above_hull_meV_per_atom": 9, "magnetic_order": "none"}, "notes_on_the_results": {"notes": ["Its lines under 50 cm⁻¹ aren't counted among the strongest, in the shares or in the efficiencies. They lie close to the laser's own line, and their areas go nearly as the inverse square of an unsure frequency. As calculated, and in percent of the strongest line above 50 cm⁻¹, those areas are 10 at 9, under 1 at 35, 9 at 42, under 1 at 47 and under 1 at 49 cm⁻¹.", "In the vibration at 1032 cm⁻¹, with the largest move of an atom taken as 0.1 Å, the first-order changes of length include +0.05 to +0.10 Å for W–O (1.77 to 1.78 Å long) and −0.10 to −0.05 Å for In–O (2.11 to 2.15 Å long, and changing most at 2.13).", "For the three strongest lines above 50 cm⁻¹, the sites with at least 15% of the kinetic energy are: O2 (30%) and O3 (20%) in the Ag line at 1032 cm⁻¹; O1 (21%) in the Ag line at 118 cm⁻¹; O1 (24%), O6 (22%) and O4 (18%) in the Ag line at 328 cm⁻¹. An element's sites are numbered in the structure's order.", "The lowest frequency is too near zero to tell whether the crystal would distort, since for such a vibration a real one under 20 cm⁻¹ can't be told from an imaginary one.", "In its harmonic spectrum, by frozen waves, a mode at Γ or on the zone's boundary is too soft, beside the calculation's noise, to be sure of its frequency or that it's real."]}, "run_times": {"this_property": ["r²SCAN DFPT Γ-point phonons, permittivity and Born charges with their ground state (68 atoms, 8 k-points, further k-points of its own for the field's response): 13 s on one H100 GPU.", "r²SCAN DFPT Raman tensors and χ⁽²⁾ with their ground state (68 atoms, 2×2×2 k-mesh, further k-points of its own for the field's response): 3.0 min on 16 vCPUs (AMD EPYC).", "Together these used 48 vCPU-minutes and 13 s of an H100."]}}